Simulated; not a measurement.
{"material": "amorphous SiO₂/largely crystalline HfO₂ with an oxide layer of 75% Pa and 25% Ga", "family": "dipole layers between amorphous silica and largely crystalline hafnia", "design": {"dopant": "Pa", "codopant": "Ga", "share": 25}, "added_cations_1e14_per_cm2": {"Ga": 1.81, "Pa": 5.44}, "method": "Learned potentials made this structure. NEP89 quenched the two films, and PET-MAD relaxed them, and then, with every mass set to 25 u, melted the middle of the stack at 5000 K, held it at 3200 K for 4.5 ps, cooled it to 1400 K in 9 ps and then to 100 K, and relaxed it. r²SCAN at 500 eV (PAW, Γ point, dipole correction) then relaxed it for up to 12 steps, towards 0.12 eV/Å. Atoms tagged 0 stayed where the potentials put them, and those tagged 2 moved as one body. The undoped stacks' and crystalline oxides' values were calculated beforehand in the DFT code, with the same PAW files. A threshold shift is the vacuum step of a blank, which is the same stack with a layer of HfO₂, less this stack's.", "check_against_measurements": "This method missed its check: for six elements, differences between mean shifts were 0.32 V off, where 0.25 was allowed and predicting no change gives 0.44. That supports a large change's direction, and not its size. The other quantities are unchecked. No measured shift was compared for Ga. No measured shift was compared for Pa.", "limits": "There is no silicon channel, gate metal or fixed charge, and the layer was put at the interface by hand. The potentials have no explicit long-range electrostatics. PET-MAD's energies favour large dipoles more than r²SCAN's do, so it probably exaggerates differences between layers. The slab's free faces can set its gap. The melt's height is fixed by an assumed volume for each oxide, which the added thickness mostly repeats.", "note": "This is one small glass. Its step scatters from glass to glass by 0.6 to 1.2 V, depending on the layer, so only the mean of many is a prediction. A state's shares are as the DFT code divides it among the atoms, and another division would give other shares.", "zero_of_the_shifts": "The blank only adds HfO₂ to HfO₂, which should shift nothing, yet its vacuum step lies 0.26 ± 0.05 V from that of the stack with no layer, for an unknown cause. So the zero of these shifts is unsure by about that much, and those from the blank were mostly more negative than the measured ones. This layer's mean shift is negative from the blank and positive from the stack with no layer, so the calculation doesn't show which way it moves a threshold.", "threshold_shift_of_all_cells_V": {"mean": -0.136, "standard_error": 0.065, "cells": 128, "mean_from_the_stack_with_no_layer": 0.129}, "r2SCAN": {"vacuum_step_hafnia_less_silica_eV": -1.718, "slab_gap_eV": 2.524, "highest_filled_state_shares": {"Si": 0.0, "O": 0.95, "Hf": 0.05, "Pa": 0.0, "Ga": 0.0}, "lowest_empty_state_shares": {"Si": 0.0, "O": 0.11, "Hf": 0.01, "Pa": 0.87, "Ga": 0.0}, "threshold_shift_V": 0.345, "largest_force_left_eV_per_angstrom": 0.111, "dopants": {"Ga": {"effective_coordination_number": 3.83, "oxygen_bond_angstrom": 1.844, "share_of_its_oxygens_on_Si": 0.62, "share_of_its_oxygens_on_Hf": 0.38}, "Pa": {"effective_coordination_number": 5.43, "oxygen_bond_angstrom": 2.188, "share_of_its_oxygens_on_Si": 0.22, "share_of_its_oxygens_on_Hf": 0.67}}, "Si_O_Si_bridges": 42, "oxygens_on_one_Si": 12, "O_O_bonds": 0}, "structure_from_the_learned_potentials": {"cell_angstrom": [10.5, 10.5, 30.0], "elements": "Si Si Si O Si O Si O O O O Si Si Si Si O O Si O Si Si O O Si O Si O O Si O O Si O Si O Si Si O Si Si Si O O O O O O O O Si O O O O Si O O O O O O O O O O O O O O O O O O Hf Hf O O O O O O O O O Hf O O O O O O O O Hf O O O Hf O Hf O O Hf O Hf Hf Hf O O O Hf O O Hf Hf O O Hf O O Hf Hf O O O Hf Hf O O Hf Hf O Hf O O O O Hf Hf O O Hf O O O Pa Pa O Pa O Ga Pa O O O O O Pa Ga O O Pa O O O O O O O O", "tags": "10111100011101110101110110100110100001000111000001010100100100000101011121111211211122212221211122121122112222222211222211212111121121211212122111111111111111111111111111", "positions_angstrom": [[2.139, 8.475, 13.88], [4.583, 10.281, 6.368], [6.896, 5.088, 13.381], [6.957, 8.607, 11.69], [7.53, 9.272, 13.063], [8.343, 4.104, 10.322], [7.96, 3.932, 8.754], [3.571, 0.845, 5.61], [2.392, 4.998, 7.872], [2.276, 8.708, 17.874], [6.008, 6.925, 9.908], [7.152, 7.159, 11.028], [2.43, 1.911, 6.127], [3.164, 0.3, 11.323], [5.276, 2.202, 10.786], [2.652, 0.943, 9.946], [4.439, 0.126, 7.971], [0.745, 4.726, 13.373], [9.932, 1.533, 7.627], [9.056, 3.821, 11.747], [8.277, 1.201, 11.368], [0.056, 5.95, 14.203], [4.771, 2.489, 9.149], [2.015, 7.947, 11.038], [6.875, 1.957, 11.012], [3.667, 1.329, 8.773], [2.776, 6.807, 10.131], [2.744, 3.464, 5.699], [8.448, 7.494, 6.925], [3.723, 5.153, 15.919], [2.984, 9.228, 11.098], [3.612, 7.319, 6.656], [2.305, 4.821, 13.042], [7.721, 10.218, 6.187], [0.664, 5.128, 6.007], [2.115, 6.365, 8.704], [6.062, 6.389, 8.394], [9.417, 2.249, 11.859], [2.249, 4.91, 6.248], [8.604, 1.15, 8.48], [9.87, 1.815, 6.023], [4.678, 3.38, 11.679], [0.527, 8.299, 10.418], [8.691, 6.952, 10.514], [9.361, 3.34, 5.686], [0.924, 1.578, 5.558], [7.606, 2.42, 8.296], [9.434, 7.773, 8.203], [8.337, 8.736, 5.885], [10.02, 7.285, 9.613], [4.711, 6.505, 7.534], [2.313, 1.023, 12.485], [7.852, 10.403, 7.8], [8.233, 0.144, 12.561], [9.651, 4.77, 6.429], [9.295, 4.494, 8.002], [0.553, 6.12, 9.163], [6.132, 10.405, 5.842], [3.072, 6.178, 5.599], [7.99, 3.988, 12.982], [4.128, 8.732, 6.069], [7.008, 7.414, 7.619], [8.808, 6.131, 6.095], [6.715, 4.896, 8.384], [2.352, 7.602, 7.665], [8.623, 8.299, 13.753], [8.712, 0.802, 5.444], [1.829, 7.544, 12.586], [2.51, 1.845, 7.754], [8.882, 0.652, 9.975], [6.75, 6.094, 12.17], [10.384, 4.683, 11.967], [8.652, 1.707, 24.483], [0.698, 8.886, 19.319], [5.962, 0.035, 20.453], [3.055, 1.976, 18.563], [9.796, 7.238, 18.803], [8.622, 3.458, 22.529], [1.912, 5.751, 17.621], [3.585, 9.211, 13.802], [0.967, 8.693, 24.556], [2.162, 7.55, 15.191], [2.196, 0.813, 16.254], [1.721, 7.11, 20.008], [4.776, 5.195, 23.013], [8.655, 8.699, 24.492], [8.619, 10.446, 22.537], [5.06, 4.06, 17.681], [5.896, 3.448, 22.716], [3.406, 1.7, 24.495], [8.625, 6.957, 22.527], [7.058, 8.539, 19.578], [0.652, 6.952, 22.727], [5.923, 5.14, 19.273], [7.66, 8.775, 16.653], [4.596, 5.392, 20.78], [3.408, 8.69, 24.483], [7.366, 6.948, 24.109], [9.997, 5.22, 20.832], [10.032, 5.203, 23.014], [4.654, 1.732, 16.558], [5.397, 0.165, 18.546], [7.36, 3.453, 24.109], [3.373, 6.929, 22.535], [3.616, 7.131, 20.443], [8.498, 7.317, 20.364], [10.032, 8.698, 23.026], [3.366, 10.452, 22.538], [3.367, 3.44, 22.529], [3.406, 5.186, 24.489], [10.032, 1.701, 23.021], [0.965, 1.701, 24.551], [0.962, 5.201, 24.547], [7.363, 10.45, 24.117], [3.283, 0.033, 17.742], [5.46, 4.554, 13.985], [0.644, 3.451, 22.73], [2.117, 10.446, 24.126], [6.216, 8.696, 24.541], [0.645, 10.448, 22.743], [8.52, 2.897, 20.4], [3.149, 7.125, 16.782], [6.211, 5.199, 24.538], [10.266, 8.626, 16.169], [8.652, 5.207, 24.48], [6.218, 2.163, 17.712], [9.128, 10.21, 16.789], [10.09, 10.233, 18.424], [10.342, 1.934, 20.86], [2.115, 6.943, 24.12], [5.79, 5.222, 16.041], [2.092, 10.45, 19.74], [4.775, 1.7, 23.019], [9.976, 8.653, 20.934], [6.213, 1.706, 24.542], [4.493, 6.988, 18.579], [1.019, 9.659, 13.984], [4.784, 8.694, 23.016], [6.126, 8.23, 17.739], [5.891, 10.45, 22.732], [4.612, 1.467, 20.899], [2.116, 3.447, 24.118], [5.898, 6.945, 22.718], [9.892, 1.154, 15.533], [5.198, 7.207, 15.79], [3.046, 3.198, 16.657], [1.241, 1.233, 14.289], [4.678, 8.777, 20.894], [0.453, 5.284, 19.001], [3.084, 2.711, 14.523], [3.811, 3.846, 13.202], [9.346, 3.251, 16.441], [4.728, 0.742, 11.329], [9.384, 3.473, 18.682], [0.891, 3.229, 16.971], [0.33, 3.35, 14.22], [7.424, 5.818, 14.754], [9.25, 7.077, 15.4], [4.986, 8.894, 14.872], [6.738, 6.236, 17.645], [7.558, 1.167, 20.364], [2.153, 1.956, 20.523], [7.938, 1.311, 17.258], [6.693, 3.282, 19.374], [6.407, 9.651, 14.138], [9.598, 5.33, 16.763], [7.171, 3.57, 16.326], [4.504, 9.234, 16.684], [7.505, 5.6, 20.308], [1.901, 3.871, 19.956]]}, "structure_after_r2SCAN": {"cell_angstrom": [10.5, 10.5, 30.0], "elements": "Si Si Si O Si O Si O O O O Si Si Si Si O O Si O Si Si O O Si O Si O O Si O O Si O Si O Si Si O Si Si Si O O O O O O O O Si O O O O Si O O O O O O O O O O O O O O O O O O Hf Hf O O O O O O O O O Hf O O O O O O O O Hf O O O Hf O Hf O O Hf O Hf Hf Hf O O O Hf O O Hf Hf O O Hf O O Hf Hf O O O Hf Hf O O Hf Hf O Hf O O O O Hf Hf O O Hf O O O Pa Pa O Pa O Ga Pa O O O O O Pa Ga O O Pa O O O O O O O O", "tags": "10111100011101110101110110100110100001000111000001010100100100000101011121111211211122212221211122121122112222222211222211212111121121211212122111111111111111111111111111", "positions_angstrom": [[2.312, 8.381, 13.933], [4.583, 10.281, 6.368], [6.961, 5.063, 13.377], [6.998, 8.572, 11.736], [7.617, 9.233, 13.086], [8.369, 4.096, 10.32], [7.96, 3.932, 8.754], [3.571, 0.845, 5.61], [2.392, 4.998, 7.872], [2.471, 8.65, 17.926], [6.008, 6.926, 9.914], [7.154, 7.135, 11.034], [2.43, 1.911, 6.127], [3.179, 0.298, 11.321], [5.288, 2.17, 10.783], [2.653, 0.956, 9.959], [4.439, 0.126, 7.971], [0.794, 4.64, 13.406], [9.932, 1.533, 7.627], [9.109, 3.786, 11.719], [8.292, 1.173, 11.366], [0.107, 5.885, 14.215], [4.771, 2.489, 9.149], [2.012, 7.918, 11.079], [6.889, 1.937, 11.03], [3.667, 1.329, 8.773], [2.771, 6.806, 10.138], [2.744, 3.464, 5.699], [8.448, 7.494, 6.925], [3.92, 5.086, 15.95], [2.936, 9.232, 11.144], [3.612, 7.319, 6.656], [2.363, 4.736, 13.112], [7.721, 10.218, 6.187], [0.664, 5.128, 6.007], [2.115, 6.365, 8.704], [6.062, 6.389, 8.394], [9.438, 2.218, 11.836], [2.249, 4.91, 6.248], [8.604, 1.15, 8.48], [9.87, 1.815, 6.023], [4.688, 3.311, 11.732], [0.508, 8.244, 10.488], [8.685, 6.908, 10.512], [9.361, 3.34, 5.686], [0.924, 1.578, 5.558], [7.606, 2.42, 8.296], [9.434, 7.773, 8.203], [8.337, 8.736, 5.885], [10.013, 7.266, 9.615], [4.711, 6.505, 7.534], [2.41, 1.037, 12.542], [7.852, 10.403, 7.8], [8.284, 0.11, 12.561], [9.651, 4.77, 6.429], [9.295, 4.494, 8.002], [0.554, 6.117, 9.157], [6.132, 10.405, 5.842], [3.072, 6.178, 5.599], [8.057, 3.983, 12.958], [4.128, 8.732, 6.069], [7.008, 7.414, 7.619], [8.808, 6.131, 6.095], [6.715, 4.896, 8.384], [2.352, 7.602, 7.665], [8.705, 8.243, 13.781], [8.712, 0.802, 5.444], [1.91, 7.485, 12.637], [2.51, 1.845, 7.754], [8.88, 0.626, 9.969], [6.741, 6.075, 12.186], [10.463, 4.603, 11.984], [8.83, 1.7, 24.569], [0.906, 8.829, 19.393], [6.15, 0.006, 20.542], [3.199, 1.916, 18.679], [10.007, 7.157, 18.871], [8.8, 3.451, 22.614], [2.21, 5.569, 17.716], [3.784, 9.05, 13.836], [1.146, 8.686, 24.642], [2.329, 7.459, 15.261], [2.367, 0.714, 16.331], [1.928, 7.028, 20.039], [4.955, 5.188, 23.099], [8.834, 8.692, 24.578], [8.797, 10.439, 22.622], [5.194, 4.011, 17.762], [6.074, 3.441, 22.802], [3.584, 1.692, 24.581], [8.803, 6.95, 22.613], [7.269, 8.488, 19.648], [0.83, 6.944, 22.813], [6.109, 5.097, 19.343], [7.846, 8.684, 16.695], [4.789, 5.372, 20.86], [3.586, 8.683, 24.569], [7.544, 6.941, 24.195], [10.152, 5.259, 20.891], [10.21, 5.196, 23.1], [4.754, 1.699, 16.695], [5.612, 0.185, 18.645], [7.539, 3.446, 24.195], [3.551, 6.922, 22.621], [3.818, 7.1, 20.528], [8.719, 7.259, 20.457], [10.21, 8.691, 23.112], [3.545, 10.445, 22.624], [3.546, 3.432, 22.615], [3.584, 5.179, 24.575], [10.211, 1.694, 23.107], [1.144, 1.694, 24.637], [1.141, 5.194, 24.633], [7.542, 10.443, 24.203], [3.481, 0.006, 17.8], [5.564, 4.493, 14.022], [0.822, 3.444, 22.816], [2.295, 10.439, 24.212], [6.395, 8.689, 24.626], [0.824, 10.441, 22.829], [8.738, 2.861, 20.477], [3.32, 7.038, 16.861], [6.389, 5.192, 24.624], [10.39, 8.566, 16.138], [8.831, 5.2, 24.566], [6.396, 2.129, 17.76], [9.294, 10.141, 16.834], [10.229, 10.096, 18.475], [10.516, 1.91, 20.944], [2.294, 6.936, 24.206], [5.972, 5.161, 16.087], [2.248, 10.396, 19.818], [4.954, 1.693, 23.105], [10.187, 8.616, 21.006], [6.392, 1.699, 24.628], [4.695, 6.96, 18.662], [1.265, 9.634, 14.065], [4.962, 8.687, 23.102], [6.321, 8.166, 17.828], [6.07, 10.442, 22.818], [4.758, 1.445, 20.973], [2.294, 3.44, 24.204], [6.076, 6.938, 22.804], [10.091, 1.097, 15.62], [5.341, 7.152, 15.889], [3.21, 3.25, 16.829], [1.474, 1.186, 14.408], [4.864, 8.759, 20.969], [0.616, 5.228, 19.054], [3.192, 2.689, 14.674], [3.892, 3.788, 13.286], [9.515, 3.164, 16.479], [4.754, 0.693, 11.288], [9.602, 3.463, 18.738], [1.08, 3.116, 16.988], [0.387, 3.28, 14.289], [7.531, 5.781, 14.754], [9.348, 7.034, 15.425], [5.152, 8.83, 14.962], [6.914, 6.162, 17.695], [7.723, 1.167, 20.493], [2.393, 1.882, 20.639], [8.159, 1.294, 17.338], [6.921, 3.259, 19.389], [6.546, 9.628, 14.213], [9.788, 5.223, 16.764], [7.312, 3.507, 16.38], [4.749, 9.23, 16.779], [7.646, 5.591, 20.399], [1.99, 3.764, 19.985]]}, "run_times": ["melt and quench of 2 cells with the learned potential PET-MAD, 64 runs (170 atoms): 2,707 to 6,638 s each on 4 vCPUs (AMD EPYC, Intel Xeon).", "r²SCAN relaxation, 128 runs (170 atoms): 291 to 1,567 s each on 16 vCPUs (AMD EPYC, Intel Xeon).", "HSE06 single point, 4 runs (170 atoms): 476 to 1,054 s each on 16 vCPUs (AMD EPYC, Intel Xeon)."]}